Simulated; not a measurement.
{"formula": "KNa2P3O9", "space_group": "P-1", "property": "relaxed structure and formation energy", "method": {"name": "r²SCAN", "program": "dft", "known_error": "On oxides and halides in our tests, it missed measured formation enthalpies by 0.07 eV per atom and volumes by 1% on average. Its competing phases and elements may have used any of our builds. Put on one zero, their energies agreed within 0.13 meV per atom in nine of ten, but about one magnetic run in fifty ended in another state."}, "notes": ["A learned potential took the relaxation's first steps, and DFT finished it. No distortion of lower symmetry was looked for, except any that an order of spins or orbitals brings, so the crystal may be unstable against one.", "The hull is built from a list of measured and predicted phases of these elements, in the same method. Most of those were relaxed by a learned potential and then loosely by DFT, which in a few left the potential's cell as it was.", "A label such as Na1 counts that element's sites, in the structure's order.", "The formation energy is relative to bcc K, bcc Na, black P (measured enthalpies usually start from red P or else from white P, which lies higher) and O₂ molecules.", "Our list of phases has no other structure of this formula, so none was compared.", "The gap in r²SCAN is typically 20 to 30% too narrow, by our tests."], "values": {"formation_energy_eV_per_atom": -2.421, "energy_above_hull_meV_per_atom": 1, "cohesive_energy_eV_per_atom": 5.0, "band_gap_eV": 6.03, "gap_is_direct": false, "least_direct_gap_eV": 6.05, "density_g_per_cm3": 2.69, "volume_Å3_per_atom": 13.26, "magnetic_order": "none", "dimensions_of_bonding": 3, "is_polar": false, "nearest_neighbours_Å": {"P–O": 1.48, "Na–O": 2.34, "K–O": 2.67}, "neighbours": {"K": "10 O at 2.67 to 3.37 Å [2 more O at 3.73 to 3.76 Å]", "Na1": "6 O at 2.36 to 2.54 Å [NaO₆ octahedron, angles 79 to 101°]", "Na2": "8 O (5 at 2.34 to 2.50 and 3 at 2.87 to 3.00 Å) [1 more O at 3.21 Å]", "P1, P2 and P3": "4 O at 1.48 to 1.64 Å", "O1": "1 P at 1.48 Å, 2 Na at 2.50 and 2.99 Å and 1 K at 2.67 Å", "O2": "2 P at 1.63 Å (127° apart), 2 Na at 3.00 and 3.21 Å and 1 K at 3.37 Å", "O3": "1 P at 1.48 Å, 2 Na at 2.37 and 2.46 Å and 1 K at 3.27 Å", "O4 and O7": "1 P at 1.49 Å, 2 Na at 2.34 to 2.46 Å and 1 K at 2.75 to 2.78 Å", "O5": "1 P at 1.48 Å, 1 Na at 2.38 Å and 2 K at 2.74 and 3.01 Å", "O6": "1 P at 1.49 Å and 3 Na (1 at 2.40, 1 at 2.41 and 1 at 2.54 Å)", "O8": "2 P at 1.63 and 1.64 Å (124° apart), 1 Na at 2.87 Å and 1 K at 3.28 Å", "O9": "2 P at 1.63 Å (124° apart) and 2 K at 3.11 and 3.17 Å"}, "shortest_distances_of_other_pairs_Å": {"K–P": 3.34, "Na–P": 3.35, "Na–Na": 3.56, "K–Na": 3.68}, "lowest_mixture_of_other_formulas": [{"formula": "KNaP2O6", "space_group": "P2_1/c", "share_of_atoms": 0.667, "formation_energy_eV_per_atom": -2.43, "structure_is_by_analogy": true}, {"formula": "NaPO3", "space_group": "P-1", "share_of_atoms": 0.333, "formation_energy_eV_per_atom": -2.407, "structure_is_from": "the Materials Project"}], "energy_above_that_mixture_meV_per_atom": 1}, "measured": ["Measured at an unlisted temperature: a = 6.797 Å, b = 6.886 Å, c = 9.494 Å, α = 86.68°, β = 69.93° and γ = 75.31° (Tordjman et al., Acta Crystallographica B, 1974; COD 1007266). The relaxed volume is 1.4% smaller. In the measured cell, the relaxed fractional coordinates put every atom within 0.08 Å of its measured place.", "Measured: volume 13.45 Å³/atom (diffraction)."], "structure": {"cell": {"a": 6.728, "b": 6.878, "c": 9.449, "alpha": 86.91, "beta": 70.04, "gamma": 75.55}, "sites": [["K", "2i", 0.1588, 0.4648, 0.1628], ["Na", "2i", 0.2274, 0.9273, 0.8294], ["Na", "2i", 0.2851, 0.2166, 0.4869], ["P", "2i", 0.237, 0.7448, 0.4763], ["P", "2i", 0.2931, 0.9547, 0.1942], ["P", "2i", 0.3746, 0.3877, 0.7811], ["O", "2i", 0.0623, 0.6496, 0.5671], ["O", "2i", 0.1492, 0.8723, 0.3503], ["O", "2i", 0.1576, 0.0042, 0.0963], ["O", "2i", 0.248, 0.2659, 0.7386], ["O", "2i", 0.2583, 0.5785, 0.8697], ["O", "2i", 0.3326, 0.867, 0.548], ["O", "2i", 0.3943, 0.1067, 0.2294], ["O", "2i", 0.4317, 0.5682, 0.3662], ["O", "2i", 0.479, 0.7483, 0.1264]], "relaxed_in": "r²SCAN", "before_relaxation": {"source": "a measured one from the Crystallography Open Database", "space_group": "P-1", "cell": {"a": 6.797, "b": 6.886, "c": 9.494, "alpha": 86.68, "beta": 69.93, "gamma": 75.31}, "sites": [["K", "2i", 0.157, 0.4692, 0.1653], ["Na", "2i", 0.2307, 0.9226, 0.8306], ["Na", "2i", 0.2808, 0.2206, 0.4904], ["P", "2i", 0.2419, 0.7422, 0.4753], ["P", "2i", 0.2898, 0.9563, 0.1967], ["P", "2i", 0.3749, 0.3837, 0.7839], ["O", "2i", 0.0736, 0.6414, 0.5645], ["O", "2i", 0.1508, 0.871, 0.3522], ["O", "2i", 0.1532, 0.0047, 0.1007], ["O", "2i", 0.2471, 0.2639, 0.7442], ["O", "2i", 0.2617, 0.5733, 0.8728], ["O", "2i", 0.3326, 0.8654, 0.5483], ["O", "2i", 0.3873, 0.1095, 0.2318], ["O", "2i", 0.4373, 0.5707, 0.364], ["O", "2i", 0.4766, 0.7534, 0.1273]]}}, "notes_on_the_results": {"notes": ["Through its 6 O, Na1 shares edges with 3 Na, and corners with 6 P. Through its 8 O, Na2 shares edges with 4 Na and 2 P, and corners with 6 P. Through its 4 O, P1 shares edges with 2 Na, and corners with 3 Na and 2 P (P–O–P 124 to 127°). Through its 4 O, P2 shares corners with 5 Na and 2 P (P–O–P 124 to 127°). Through its 4 O, P3 shares corners with 4 Na and 2 P (P–O–P 124°). That count leaves out K.", "No moments survive from a start with parallel spins.", "The band gap is indirect, from the zone-boundary point k = (0.5, 0.5, 0) to Γ. The least direct gap lies at Γ. Here k is in the reciprocal axes of the conventional cell."]}, "run_times": {"relaxation_and_ground_state": ["The learned potential PET-MAD, first guess at the structure, which DFT may not use (30 atoms): 14 s on 4 vCPUs (Intel Xeon).", "r²SCAN single point, 2 runs (30 atoms): 9 s (24 k-points, spin-polarised) and 16 s (120 k-points) on 16 vCPUs (AMD EPYC).", "r²SCAN relaxation (30 atoms, 24 k-points, 8 steps): 16 s on 16 vCPUs (AMD EPYC).", "r²SCAN single point with band energies, 2 runs (30 atoms, 24 k-points): 14 s (bands at 59 k-points) and 20 s (bands at 104 k-points) on 16 vCPUs (AMD EPYC).", "Together these used 21 vCPU-minutes."]}}